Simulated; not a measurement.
{"series": "As on N's site in AlN, at each charge, as a scatterer of heat", "what_changes": "the charge", "about": "These values are gathered from the members' own records, and the series may have further members that aren't given here. A pair of members is compared in the methods that have both. The methods disagree on it if two put it in opposite orders, each by more than any stated margin, and it's otherwise too close to tell if one is within that margin. Signs are counted likewise. A percentage is null where the mean size is within the margin. Agreement between methods doesn't show that they're right.", "quantities": [{"quantity": "the thermal resistivity that 1e20 defects per cm³ add at 300 K, in m K/kW", "methods_and_checks": ["Each value is from VASP's force constants in that method, our T-matrix for one defect, and phono3py's Boltzmann equation, with our own sum over the three lowest branches. HSE06 and PBEsol take part of their force constants from r²SCAN, so the three aren't independent. Scattering by free carriers is left out, and for dopants that give them the measured added resistivity is typically four times r²SCAN's. For other impurities r²SCAN's is typically off by a factor of 1.6, either way. Both missed our pass mark of 1.5. Defects nearly always lower the conductivity, so the tally of signs says little here."], "members": [{"member": "a charge of +2", "note": "It's rough in r²SCAN, for a reason that its own record gives.", "r²SCAN": 9.13}, {"member": "a charge of +1", "r²SCAN": 7.47, "PBEsol": 9.28}, {"member": "a charge of 0", "r²SCAN": 4.75, "HSE06": 4.82, "PBEsol": 5.41}], "agreement": {"all methods": {"on_each_member's_sign": {"agree": 2, "disagree": 0}, "on_each_pair's_order": {"agree": 1, "disagree": 0}}, "PBEsol against r²SCAN": {"on_each_member's_sign": {"agree": 2, "disagree": 0}, "on_each_pair's_order": {"agree": 1, "disagree": 0}, "mean_difference": 1.23, "mean_absolute_difference_as_percent_of_the_mean_size": 20.2, "mean_absolute_difference_in_changes_between_members_as_percent_of_their_mean_size": 42.3}}}, {"quantity": "the fall in the conductivity, as a mean over directions, at 300 K with 1e20 defects per cm³, in per cent", "methods_and_checks": ["Each value is from VASP's force constants in that method, our T-matrix for one defect, and phono3py's Boltzmann equation, with our own sum over the three lowest branches. HSE06 and PBEsol take part of their force constants from r²SCAN, so the three aren't independent. Scattering by free carriers is left out, and for dopants that give them the measured added resistivity is typically four times r²SCAN's. For other impurities r²SCAN's is typically off by a factor of 1.6, either way. Both missed our pass mark of 1.5. Defects nearly always lower the conductivity, so the tally of signs says little here."], "members": [{"member": "a charge of +2", "note": "It's rough in r²SCAN, for a reason that its own record gives.", "r²SCAN": 75.6}, {"member": "a charge of +1", "r²SCAN": 71.7, "PBEsol": 74.1}, {"member": "a charge of 0", "r²SCAN": 61.7, "HSE06": 61.7, "PBEsol": 62.5}], "agreement": {"margin": 1.0, "all methods": {"on_each_member's_sign": {"agree": 2, "disagree": 0}, "on_each_pair's_order": {"agree": 1, "disagree": 0}}, "PBEsol against r²SCAN": {"on_each_member's_sign": {"agree": 2, "disagree": 0}, "on_each_pair's_order": {"agree": 1, "disagree": 0}, "mean_difference": 1.6, "mean_absolute_difference_as_percent_of_the_mean_size": 2.4, "mean_absolute_difference_in_changes_between_members_as_percent_of_their_mean_size": 16.0}}}, {"quantity": "the guest's mean stiffness against being moved alone, as a change in per cent from that of the atom that it replaces", "methods_and_checks": ["Each value is from VASP's force constants in that method, our T-matrix for one defect, and phono3py's Boltzmann equation, with our own sum over the three lowest branches. HSE06 and PBEsol take part of their force constants from r²SCAN, so the three aren't independent. Scattering by free carriers is left out, and for dopants that give them the measured added resistivity is typically four times r²SCAN's. For other impurities r²SCAN's is typically off by a factor of 1.6, either way. Both missed our pass mark of 1.5."], "members": [{"member": "a charge of +2", "note": "It's rough in r²SCAN, for a reason that its own record gives.", "r²SCAN": -43.0}, {"member": "a charge of +1", "r²SCAN": -19.0, "PBEsol": -18.0}, {"member": "a charge of 0", "r²SCAN": 5.0, "HSE06": 4.0, "PBEsol": 2.0}], "agreement": {"margin": 2.0, "all methods": {"on_each_member's_sign": {"agree": 1, "disagree": 0, "too_close_to_tell": 1}, "on_each_pair's_order": {"agree": 1, "disagree": 0}}, "PBEsol against r²SCAN": {"on_each_member's_sign": {"agree": 1, "disagree": 0, "too_close_to_tell": 1}, "on_each_pair's_order": {"agree": 1, "disagree": 0}, "mean_difference": -1.0, "mean_absolute_difference_as_percent_of_the_mean_size": 16.7, "mean_absolute_difference_in_changes_between_members_as_percent_of_their_mean_size": 16.7}}}]}